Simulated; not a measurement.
{"formula": "La2ZnMnO6", "space_group": "P2_1/c", "property": "magnetic ground state among collinear orders", "method": {"name": "r²SCAN+U (U = 1.7 eV on Mn)", "program": "dft", "known_error": "On oxides and halides with a U in our tests, it told rightly whether a magnet has a net moment or is an antiferromagnet in 158 of 184, missed measured ordered moments by 0.3 μB on average, and gave an order to 10 of 11 that really have none. Its competing phases and elements may have used one too. Put on one zero, their energies agreed within 0.13 meV per atom in nine of ten, but about one magnetic run in fifty ended in another state."}, "notes": ["The moments are spins alone, and a site's is that within a sphere whose radius is about 0.4 of its atom's shortest bond.", "In our tests on oxides, the gap in r²SCAN with a U missed measured ones by 0.5 eV on average, and was about as often too wide as too narrow."], "caution": "Some of these results are doubtful; see the notes after them.", "structure": {"cell": {"a": 5.529, "b": 5.511, "c": 9.534, "beta": 125.23}, "sites": [["La", "4e", 0.2557, 0.0271, 0.7499], ["Zn", "2a", 0, 0, 0], ["Mn", "2d", 0.5, 0, 0.5], ["O", "4e", 0.1892, 0.0113, 0.2607], ["O", "4e", 0.2712, 0.7121, 0.038], ["O", "4e", 0.3288, 0.2305, 0.0388]], "relaxed_in": "r²SCAN+U (U = 1.7 eV on Mn)", "starting_structure": "a guess, made by putting other elements into another crystal's structure, and relaxing or resizing it with learned potentials"}, "values": {"magnetic_order": "antiferromagnetic", "kind_of_order_is_decided_in_this_method": true, "net_moment_μB_per_formula_unit": 0.0, "site_moments_μB": {"Mn": [2.62, -2.62]}, "list_of_orders": [{"order": "the ground state's order (spins opposed in half of the Mn–Mn pairs at 5.52 Å)", "energy_meV_per_magnetic_atom": -1.7}, {"order": "spins opposed in 2/3 of the Mn–Mn pairs at 5.52 Å", "energy_meV_per_magnetic_atom": -1.4}, {"order": "spins opposed in 1/3 of the Mn–Mn pairs at 5.52 Å", "energy_meV_per_magnetic_atom": -0.4}, {"order": "parallel spins", "energy_meV_per_magnetic_atom": 0}]}, "ground_state": {"method": "r²SCAN+U", "program": "dft", "energy_above_hull_meV_per_atom": 0}, "notes_on_the_results": {"notes": ["By their coarse meshes of k-points, the list's energies can be several meV off.", "Spins are opposed in half of the Mn–Mn pairs at 5.52 Å and in none at 7.79 Å. The spins form (010) layers 2.8 Å apart, two up and two down.", "This is the lowest state found from nine collinear starts. The list's distances and energies, per Mn, are from rougher runs with fewer k-points, on the structure relaxed from parallel spins. With the full k-points, and relaxed only where that promised a gain, this state lies 1.7 meV per Mn below parallel spins. Relaxing this order promised next to no gain, so its structure is the one to which the parallel start relaxed. The list leaves out the state without moments, which lies at +3265."]}}